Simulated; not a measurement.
{"formula": "BaCuInF7", "space_group": "C2/c", "property": "electric field gradients and quadrupole couplings", "method": {"name": "r²SCAN+U (U = 3 eV on Cu)", "program": "dft", "known_error": "In our tests on 74 crystals, none a known magnet or with a U, 83 quadrupole couplings lay typically 10% from the measured ones, but small ones can be far off, and in four salts with nearly degenerate d orbitals Fe's Mössbauer splittings were mostly 1.6 to 3 times too large."}, "notes": ["The gradients are for atoms at rest. Vzz is the tensor's principal value of largest size. A coupling is the size of eQVzz/h, for the isotope's tabulated quadrupole moment Q (Stone, IAEA, INDC(NDS)-0833, 2021). A site's number counts its element's sites in the structure's order.", "Spin–orbit coupling is left out, which can move the gradients at and beside In. In our tests it moved some heavy elements' by next to nothing, and Bi's in Bi₂Se₃ by over half.", "The gradients are those of the magnetic state, whose order, uneven filling of the orbitals or slight distortion can give a site a gradient or an asymmetry that the structure's symmetry forbids. Where it makes a site's atoms differ, the largest is given. An NQR line leaves out the hyperfine field of that order, which would split it.", "The remaining notes are on the crystal's structure and ground state.", "In our tests on five chlorides and bromides, the gap in r²SCAN with a U was up to 1.5 eV too narrow. We have tested no fluoride, whose gap may be several eV too narrow.", "r²SCAN+U can choose the wrong magnetic order, or give one to a crystal that really has none."], "caution": "The crystal's structure or ground state is in some doubt; see the notes after the results.", "values": {"sites": {"Ba": {"Vzz_1e21_V_per_m2": 2.86, "asymmetry": 0.6, "isotope": "137Ba", "quadrupole_coupling_size_MHz": 16.3, "highest_NQR_line_MHz": 8.64}, "Cu": {"Vzz_1e21_V_per_m2": -17.7, "asymmetry": 0.32, "Vzz_axis": "at 89° to its shortest bond (to F)", "isotope": "63Cu", "quadrupole_coupling_size_MHz": 94.1, "highest_NQR_line_MHz": 47.9}, "In": {"Vzz_1e21_V_per_m2": 13.9, "asymmetry": 0.69, "isotope": "115In", "quadrupole_coupling_size_MHz": 260, "highest_NQR_line_MHz": 41.6}, "F1": {"Vzz_1e21_V_per_m2": 6.57, "asymmetry": 0.59}, "F2": {"Vzz_1e21_V_per_m2": 9.37, "asymmetry": 0.08}, "F3": {"Vzz_1e21_V_per_m2": 8.45, "asymmetry": 0.26}, "F4": {"Vzz_1e21_V_per_m2": 8.33, "asymmetry": 0.78}}}, "structure": {"cell": {"a": 9.596, "b": 9.586, "c": 7.736, "beta": 127.08}, "sites": [["Ba", "4e", 0, 0.3887, 0.25], ["Cu", "4c", 0.25, 0.25, 0], ["In", "4a", 0, 0, 0], ["F", "4e", 0, 0.8992, 0.25], ["F", "8f", 0.1159, 0.3845, 0.0106], ["F", "8f", 0.1422, 0.1527, 0.4948], ["F", "8f", 0.2265, 0.1222, 0.1816]], "relaxed_in": "r²SCAN+U (U = 3 eV on Cu)", "starting_structure": "a calculated one from the Materials Project"}, "ground_state": {"method": "r²SCAN+U", "program": "dft", "energy_above_hull_meV_per_atom": 9, "magnetic_order": "ferromagnetic", "kind_of_order_is_decided_in_this_method": false}, "notes_on_the_results": {"notes": ["By Löwdin's projections, Cu's d orbitals hold 9.17 electrons, and dxy + dx²−y² − (dxz + dyz)/2 − dz² is −0.74, with z along the axis of Vzz. These counts move charge from anions to cations, so they compare only between sites with like neighbours, and to about 0.03 electron. A positive imbalance makes Vzz more positive, but uneven p orbitals, which aren't counted, often outweigh it.", "The remaining notes are on the crystal's structure and ground state.", "The magnetic order is undecided, since the lowest states are too close to rank with confidence.", "The gap depends on the order: in r²SCAN+U and on the same k-points, another state, with opposed spins and no net moment, has a gap that is 0.13 eV wider.", "The electrons with a U may settle in several states, and this is the lowest that a search found in this cell."]}, "run_times": {"this_property": ["r²SCAN+U single point with electric field gradients (20 atoms, 128 k-points, spin-polarised): 47 s on 16 vCPUs (AMD EPYC).", "r²SCAN+U single point (20 atoms, 128 k-points, spin-polarised): 41 s on 16 vCPUs (AMD EPYC).", "Together these used 23 vCPU-minutes."]}}